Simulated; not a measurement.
{"material": "amorphous Nd₁O₀.₉₁N₀.₃₉ on 4H-SiC", "family": "amorphous insulators on GaN and silicon carbide", "design": {"channel": "4H-SiC", "host": "Nd", "guest": null, "share": 0.4, "nitrogen": 0.3}, "what": "one cell of amorphous Nd₁O₀.₉₁N₀.₃₉", "formula": "Nd40N16O36", "method": "Quenched from the melt with the learned potential PET-MAD, which also gave the vibrations, and relaxed with its cell in r²SCAN (our DFT code). The gap with vibrations is from one snapshot, so its difference from the gap at rest is noisy. A gap is at Γ. It passes over one filled level for every 20 anions, and up to as many empty ones that are spread over fewer than ten atoms. The optical permittivity is from r²SCAN in VASP.", "check_against_measurements": {"summary": "Barriers for holes were compared with 18 photoemission values from three groups, mostly of simple oxides on GaN. A change of insulator within one group's values was 0.63 eV off, against 1.03 eV for predicting no change, but among the metal oxides alone it was hardly better than predicting no change. Barriers for electrons failed the same check (1.6 eV off, no better than no change), and oxynitrides, the interface's own dipole and the other properties are unchecked.", "properties": {"barrier for holes": {"bar": "missed, with an error in a change of 0.63 eV, where 0.5 was allowed and predicting no change gives 1.03", "least_change_taken_as_resolved": "0.65 eV"}}, "failed": {"barrier for electrons": "an error in a change of 1.63 eV, against a bar of 0.50 and 1.60 for predicting no change"}}, "known_limit": "Against 12 measured cases on GaN and SiC, ten of this method's conduction edges were within about 0.8 eV, as often high as low. MgO's was about 3 eV too low, and that of an oxide of Al and Ti 1.5 eV too high. So a change in the barrier for electrons between insulators was no better than predicting none. Where our DFT code holds a lanthanide's 4f shell in the core, it uses pslibrary's PAW files with an added f projector. That projector was set by agreement with VASP, so a repeat in VASP isn't wholly independent.", "caveats": ["The learned potential treated Nd as La. DFT has Nd with its 4f shell in the core, so the edges leave out any 4f levels.", "By our own rule, a cell is partly crystallised if its cations' strongest Bragg peak is over half a perfect crystal's. Glassy ones have 0.15 to 0.4 of it, and some lie between.", "The hybrid's gaps of these glasses can miss those of real films by about 2 eV either way. Silica's is 9.9 eV against a measured 8.9 (Afanas'ev and Stesmans, 2000), and MgO's barriers on GaN are 2.3 eV for holes and 0.1 for electrons, against a measured 1.2 and 2.8 (Supardan and colleagues, 2019)."], "quench_ps": 13.8, "partly_crystallised": false, "density_g_cm3": 6.189, "optical_permittivity_zz": 4.915, "gap_ev": {"r2scan": 1.929, "hse06": 2.581, "dielectric_dependent_pbe0": 2.975, "dielectric_dependent_pbe0_with_vibrations": 2.621}, "cations": {"Nd": {"anions_around": 5.35, "median_bond_angstrom": 2.401}}, "largest_force_left_ev_angstrom": 0.058, "structure_from_learned_potential": {"lattice_angstrom": [[12.226, 0.0, 0.0], [0.0, 12.226, 0.0], [0.0, 0.0, 12.226]], "sites_fractional": [["O", 0.498, 0.1859, 0.8872], ["Nd", 0.6689, 0.0774, 0.2267], ["Nd", 0.4182, 0.8577, 0.2936], ["Nd", 0.3834, 0.0461, 0.695], ["O", 0.5728, 0.4552, 0.1751], ["Nd", 0.17, 0.2694, 0.62], ["Nd", 0.0518, 0.553, 0.1325], ["Nd", 0.8946, 0.7905, 0.6286], ["N", 0.2373, 0.214, 0.9745], ["Nd", 0.0603, 0.3323, 0.3812], ["O", 0.6531, 0.3585, 0.6482], ["N", 0.7026, 0.9401, 0.1027], ["O", 0.4193, 0.5713, 0.4575], ["Nd", 0.5483, 0.3045, 0.0565], ["Nd", 0.1171, 0.9494, 0.7351], ["O", 0.2177, 0.0181, 0.1634], ["O", 0.9961, 0.2127, 0.5155], ["O", 0.7746, 0.6817, 0.3036], ["N", 0.7584, 0.9535, 0.356], ["Nd", 0.0662, 0.2621, 0.9014], ["Nd", 0.6037, 0.6673, 0.4308], ["O", 0.5102, 0.0301, 0.3508], ["O", 0.49, 0.8157, 0.4703], ["Nd", 0.6282, 0.9631, 0.4953], ["O", 0.043, 0.7626, 0.7644], ["N", 0.0006, 0.9406, 0.573], ["O", 0.1466, 0.4435, 0.5287], ["Nd", 0.8113, 0.0488, 0.9659], ["O", 0.0619, 0.2675, 0.2025], ["O", 0.7488, 0.1304, 0.5502], ["Nd", 0.2425, 0.321, 0.1442], ["O", 0.5666, 0.009, 0.6811], ["O", 0.1032, 0.4162, 0.0193], ["N", 0.8717, 0.5023, 0.1157], ["O", 0.5336, 0.7147, 0.2419], ["Nd", 0.4778, 0.4237, 0.5682], ["Nd", 0.6249, 0.1903, 0.7359], ["N", 0.3688, 0.8488, 0.0786], ["O", 0.8644, 0.3725, 0.3484], ["O", 0.869, 0.1322, 0.252], ["Nd", 0.299, 0.7997, 0.9], ["Nd", 0.4998, 0.5951, 0.8445], ["N", 0.4278, 0.2067, 0.1616], ["N", 0.7748, 0.69, 0.8057], ["Nd", 0.237, 0.5718, 0.383], ["Nd", 0.8685, 0.3075, 0.1516], ["Nd", 0.0383, 0.0779, 0.1569], ["O", 0.1402, 0.6945, 0.009], ["O", 0.0193, 0.9229, 0.3002], ["Nd", 0.8847, 0.56, 0.3979], ["Nd", 0.3505, 0.2993, 0.8437], ["Nd", 0.2224, 0.5285, 0.9163], ["O", 0.7099, 0.2116, 0.0898], ["Nd", 0.374, 0.7182, 0.6027], ["Nd", 0.9203, 0.7739, 0.9058], ["Nd", 0.9017, 0.1049, 0.68], ["O", 0.952, 0.9167, 0.0593], ["N", 0.1919, 0.6882, 0.5357], ["Nd", 0.8414, 0.8517, 0.2235], ["O", 0.1699, 0.3947, 0.7764], ["Nd", 0.1088, 0.5788, 0.6587], ["Nd", 0.4298, 0.5729, 0.1434], ["Nd", 0.6634, 0.8361, 0.7595], ["Nd", 0.4118, 0.1998, 0.3541], ["Nd", 0.7091, 0.5812, 0.147], ["Nd", 0.3473, 0.0675, 0.0336], ["Nd", 0.5569, 0.8226, 0.0443], ["O", 0.5468, 0.3077, 0.4301], ["N", 0.3985, 0.4566, 0.9632], ["O", 0.575, 0.6378, 0.0202], ["Nd", 0.7365, 0.5448, 0.6748], ["O", 0.2695, 0.9213, 0.6061], ["N", 0.0837, 0.1424, 0.7422], ["Nd", 0.9129, 0.0509, 0.4196], ["N", 0.5484, 0.5916, 0.6577], ["N", 0.3696, 0.2403, 0.6489], ["O", 0.7869, 0.1746, 0.8156], ["O", 0.2512, 0.2972, 0.3468], ["Nd", 0.1499, 0.8598, 0.4569], ["O", 0.7075, 0.795, 0.5731], ["N", 0.2487, 0.7686, 0.3084], ["O", 0.4961, 0.7969, 0.8596], ["O", 0.9216, 0.6001, 0.5854], ["Nd", 0.7274, 0.31, 0.4686], ["O", 0.9452, 0.1719, 0.0183], ["O", 0.055, 0.5265, 0.3204], ["Nd", 0.1682, 0.8326, 0.1527], ["O", 0.2902, 0.9796, 0.8473], ["O", 0.7149, 0.5116, 0.4803], ["N", 0.3111, 0.6431, 0.7816], ["N", 0.8487, 0.9273, 0.8008], ["O", 0.2554, 0.5129, 0.1824]]}, "structure_after_r2scan": {"lattice_angstrom": [[11.56, -0.26, -0.584], [-0.26, 12.373, -0.392], [-0.584, -0.392, 12.372]], "sites_fractional": [["O", 0.5445, 0.299, 0.9092], ["Nd", 0.673, 0.0688, 0.2354], ["Nd", 0.4093, 0.8703, 0.2776], ["Nd", 0.4109, 0.0359, 0.6984], ["O", 0.5605, 0.494, 0.1881], ["Nd", 0.1784, 0.2476, 0.6418], ["Nd", 0.0265, 0.5379, 0.1376], ["Nd", 0.9029, 0.7675, 0.6265], ["N", 0.2125, 0.1945, 0.988], ["Nd", 0.106, 0.3408, 0.3919], ["O", 0.7103, 0.3611, 0.6587], ["N", 0.6887, 0.9353, 0.1019], ["O", 0.4374, 0.5907, 0.4281], ["Nd", 0.5721, 0.3241, 0.0927], ["Nd", 0.1196, 0.9785, 0.7151], ["O", 0.2545, 0.0169, 0.2003], ["O", 0.1007, 0.1805, 0.4694], ["O", 0.7853, 0.6836, 0.2954], ["N", 0.7555, 0.9437, 0.3619], ["Nd", 0.0325, 0.2408, 0.9029], ["Nd", 0.6149, 0.6837, 0.395], ["O", 0.5133, 0.0356, 0.3467], ["O", 0.4873, 0.8235, 0.4506], ["Nd", 0.632, 0.969, 0.4904], ["O", 0.0693, 0.8136, 0.788], ["N", 0.996, 0.9149, 0.5614], ["O", 0.2209, 0.4173, 0.5525], ["Nd", 0.8012, 0.0466, 0.9863], ["O", 0.0913, 0.2618, 0.2215], ["O", 0.7745, 0.1311, 0.5287], ["Nd", 0.2415, 0.3353, 0.1374], ["O", 0.6102, 0.0414, 0.6814], ["O", 0.0646, 0.3996, 0.0241], ["N", 0.8402, 0.4716, 0.1628], ["O", 0.5315, 0.7398, 0.2158], ["Nd", 0.4274, 0.4252, 0.5069], ["Nd", 0.6206, 0.2415, 0.7593], ["N", 0.3342, 0.8325, 0.0498], ["O", 0.8842, 0.3455, 0.3793], ["O", 0.8803, 0.1119, 0.2615], ["Nd", 0.2767, 0.8031, 0.8605], ["Nd", 0.4567, 0.5761, 0.8345], ["N", 0.4292, 0.2127, 0.1508], ["N", 0.7964, 0.6924, 0.7837], ["Nd", 0.2468, 0.6029, 0.3538], ["Nd", 0.8846, 0.2863, 0.1775], ["Nd", 0.0544, 0.0733, 0.1857], ["O", 0.0592, 0.677, 0.0237], ["O", 0.0267, 0.9313, 0.3109], ["Nd", 0.875, 0.5333, 0.3797], ["Nd", 0.3408, 0.2888, 0.8786], ["Nd", 0.1747, 0.5163, 0.9147], ["O", 0.7102, 0.2026, 0.1141], ["Nd", 0.4168, 0.7144, 0.5856], ["Nd", 0.9344, 0.7908, 0.9067], ["Nd", 0.8402, 0.0759, 0.7081], ["O", 0.9654, 0.9172, 0.0733], ["N", 0.2248, 0.6933, 0.5282], ["Nd", 0.8435, 0.8577, 0.2344], ["O", 0.1603, 0.3632, 0.8005], ["Nd", 0.1441, 0.5716, 0.6295], ["Nd", 0.4111, 0.5896, 0.1226], ["Nd", 0.666, 0.8234, 0.7541], ["Nd", 0.3933, 0.1827, 0.3243], ["Nd", 0.7053, 0.5937, 0.1351], ["Nd", 0.3297, 0.0635, 0.0411], ["Nd", 0.5371, 0.8163, 0.028], ["O", 0.5332, 0.285, 0.4369], ["N", 0.3549, 0.4624, 0.9719], ["O", 0.5622, 0.6373, 0.9988], ["Nd", 0.7133, 0.5472, 0.6544], ["O", 0.2619, 0.9628, 0.5877], ["N", 0.036, 0.1421, 0.7283], ["Nd", 0.9336, 0.0569, 0.4422], ["N", 0.5139, 0.5607, 0.6566], ["N", 0.3794, 0.2152, 0.7007], ["O", 0.7897, 0.1823, 0.8459], ["O", 0.301, 0.3519, 0.3426], ["Nd", 0.1512, 0.8592, 0.4547], ["O", 0.6993, 0.7829, 0.5697], ["N", 0.2352, 0.7722, 0.2908], ["O", 0.4801, 0.7855, 0.8269], ["O", 0.9479, 0.6004, 0.5625], ["Nd", 0.727, 0.3041, 0.483], ["O", 0.9519, 0.1598, 0.0453], ["O", 0.0626, 0.5196, 0.3303], ["Nd", 0.1519, 0.8258, 0.1324], ["O", 0.313, 0.9915, 0.8426], ["O", 0.7014, 0.5173, 0.4664], ["N", 0.266, 0.6221, 0.7908], ["N", 0.8231, 0.9338, 0.8268], ["O", 0.2351, 0.5275, 0.1683]]}, "run_times": ["r²SCAN and HSE06 on the channel's crystal in our DFT code (8 atoms): 8 s on 16 vCPUs (Intel Xeon).", "melt, quench and vibrations of the glass with PET-MAD, 6 runs (92 atoms): 1,351 to 1,465 s each on 4 vCPUs (AMD EPYC).", "r²SCAN relaxation of the glass in our DFT code, 6 runs (92 atoms): 174 to 1,582 s each on 16 vCPUs (AMD EPYC, Intel Xeon).", "levels of the glass in our DFT code, once with HSE06 and twice with dielectric-dependent PBE0, 6 runs (92 atoms): 245 to 805 s each on 16 vCPUs (AMD EPYC, Intel Xeon).", "melt and quench of the insulator on the channel with PET-MAD, 10 runs (266 atoms): 757 to 1,638 s each on 16 vCPUs (AMD EPYC, Intel Xeon).", "r²SCAN relaxation of the stack in our DFT code, 10 runs (362 atoms): 244 to 1,199 s each on 16 vCPUs (AMD EPYC, Intel Xeon)."]}